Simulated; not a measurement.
{"formula": "La4Zn2O", "space_group": "I4/mmm", "property": "Bader charges", "method": {"name": "r²SCAN, with Bader's analysis of the density", "program": "our DFT code", "known_error": "In our tests on over 100 crystals, our DFT code's and VASP's mean charges of an element differed by 0.01 e in the median, and by about 0.3 e at most, in perchlorates, where our DFT code's match a calculation with all the electrons."}, "notes": ["A Bader charge is not an oxidation state: in a salt it's usually smaller, and in an alloy it also counts how the atoms share the space.", "Our own script averages the atoms' charges, and gives any maximum of the density on a bond between two like atoms of a non-metal or metalloid to those atoms.", "Electrons between the atoms, as in an electride, count as an atom's unless the density has a maximum there."], "values": {"mean_charges_e": {"La": 1.19, "Zn": -1.65, "O": -1.46}, "mean_basin_volumes_Å3": {"La": 26.9, "Zn": 34.0, "O": 13.2}}, "structure": {"cell": {"a": 5.061, "c": 14.74}, "sites": [["La", "4c", 0, 0.5, 0], ["La", "4e", 0, 0, 0.1839], ["Zn", "4e", 0, 0, 0.3808], ["O", "2a", 0, 0, 0]], "relaxed_in": "r²SCAN", "starting_structure": "a calculated one from the Alexandria database"}, "ground_state": {"method": "r²SCAN", "program": "our DFT code", "energy_above_hull_meV_per_atom": 40, "magnetic_order": "none"}, "run_times": {"this_property": ["Our DFT code, r²SCAN single point with Bader charges (7 atoms, 512 k-points): 26 s on 4 vCPUs (AMD EPYC)."]}}